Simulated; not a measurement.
{"formula": "AcAuZn", "space_group": "P6_3/mmc", "property": "relaxed structure and formation energy", "method": {"name": "r²SCAN", "program": "our DFT code", "known_error": "On alloys and other crystals with few anions or none in our tests, it missed measured formation enthalpies by 0.05 eV per atom and volumes by 1.5% on average."}, "notes": ["A learned potential took the relaxation's first steps, and DFT finished it. No distortion of lower symmetry was looked for, except any that an order of spins or orbitals brings, so the crystal may be unstable against one.", "The values with spin–orbit coupling rest on a further run, with no atom moved. All the others leave it out. In our tests on six compounds, our DFT code and VASP differed by 0.01 eV per atom on average in the coupling's effect on the formation energy.", "The hull is built from a list of measured and predicted phases of these elements, in the same method. Most of those were relaxed by a learned potential and then loosely by DFT, which in a few left the potential's cell as it was.", "In our tests the cohesive energies of 22 transition metals missed by 0.4 eV per atom on average, and a compound carries its elements' errors in proportion.", "The states at the Fermi level are averaged over about 0.1 eV.", "The formation energy is relative to fcc Ac, fcc Au and hcp Zn.", "Our list of phases has no other structure of this formula, so none was compared.", "Actinium has no stable isotope, so this crystal is radioactive."], "structure": {"cell": {"a": 4.655, "c": 8.136}, "sites": [["Ac", "2a", 0, 0, 0], ["Au", "2c", "1/3", "2/3", 0.25], ["Zn", "2d", "1/3", "2/3", 0.75]], "relaxed_in": "r²SCAN", "before_relaxation": {"source": "a guess, made by putting other elements into another crystal's structure, and relaxing or resizing it with learned potentials", "space_group": "P6_3/mmc", "cell": {"a": 4.68, "c": 8.053}, "sites": [["Ac", "2a", 0, 0, 0], ["Au", "2c", "1/3", "2/3", 0.25], ["Zn", "2d", "1/3", "2/3", 0.75]]}}, "values": {"formation_energy_eV_per_atom": -0.706, "energy_above_hull_meV_per_atom": 0, "cohesive_energy_eV_per_atom": 3.51, "band_gap_eV": 0.0, "states_at_fermi_level_per_eV_per_atom": 0.67, "unenhanced_sommerfeld_coefficient_mJ_per_K2_per_mol_of_atoms": 1.58, "density_g_per_cm3": 10.65, "volume_Å3_per_atom": 25.45, "magnetic_order": "none", "formation_energy_with_spin_orbit_eV_per_atom": -0.734, "band_gap_with_spin_orbit_eV": 0.0, "states_at_fermi_level_with_spin_orbit_per_eV_per_atom": 0.62, "dimensions_of_bonding": 3, "is_polar": false, "nearest_neighbours_Å": {"Au–Zn": 2.69, "Ac–Au": 3.37}, "neighbours": {"Ac": "6 Au at 3.37 Å, 6 Zn at 3.37 Å and 2 Ac at 4.07 Å", "Au": "3 Zn at 2.69 Å and 6 Ac at 3.37 Å", "Zn": "3 Au at 2.69 Å and 6 Ac at 3.37 Å"}, "lowest_mixture_of_other_formulas": [{"formula": "Ac3Au4Zn2", "space_group": "C2/m", "share_of_atoms": 0.5, "formation_energy_eV_per_atom": -0.801, "structure_is_from": "OQMD"}, {"formula": "AcZn4", "space_group": "Cmcm", "share_of_atoms": 0.278, "formation_energy_eV_per_atom": -0.332, "structure_is_by_analogy": true}, {"formula": "AcAu", "space_group": "Cmcm", "share_of_atoms": 0.222, "formation_energy_eV_per_atom": -0.9, "structure_is_by_analogy": true}], "energy_above_that_mixture_meV_per_atom": -13}, "notes_on_the_results": {"notes": ["The relaxed crystal is itself among the listed phases, one built by analogy with a form of CeAuZn.", "No lower state came from starting with parallel or opposed spins. The first, coarse run had moments, which died in the relaxation."]}, "run_times": {"relaxation_and_ground_state": ["The learned potential PET-MAD, first guess at the structure, which DFT may not use (6 atoms): 27 s on 4 vCPUs (AMD EPYC).", "Our DFT code, r²SCAN single point, 9 runs: from 12 s (6 atoms, 320 k-points, light settings) to 2.3 min (12 atoms, 192 k-points, spin-polarised, light settings) on 4 vCPUs (Intel Xeon), summing to 6.1 min.", "Our DFT code, r²SCAN single point, 2 runs (12 atoms, 160 k-points, spin-polarised, light settings): 33 to 40 s each on 16 vCPUs (Intel Xeon).", "Our DFT code, r²SCAN relaxation, 2 runs (6 atoms, 320 k-points, spin-polarised, 5 steps): 20 s each on 16 vCPUs (AMD EPYC).", "Our DFT code, r²SCAN single point with band energies (6 atoms, 405 k-points, bands at 128 k-points): 38 s on 4 vCPUs (Intel Xeon).", "Our DFT code, r²SCAN single point with density of states (6 atoms, 196 k-points, 1,568-point k-mesh for the density of states): 27 s on 4 vCPUs (Intel Xeon).", "Our DFT code, r²SCAN+SOC single point with density of states (6 atoms, 196 k-points, 1,568-point k-mesh for the density of states): 90 s on 16 vCPUs (Intel Xeon).", "Together these used 85 vCPU-minutes."]}}